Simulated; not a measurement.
{"material": "amorphous Si₆₇B₃₃ oxide", "nominal_atomic_percent": {"B": 11.64, "O": 64.73, "Si": 23.63}, "how_its_cells_were_made": "The learned potential PET-MAD-S 1.6 cooled 6 melts of about 102 atoms (starting temperature 4200 to 4500 K) at 120 K/ps, with its pressure corrected to DFT's, to 45% of their starting temperature, and then to 300 K in a few ps. VASP, in r²SCAN+rVV10 without spin, then relaxed each glass's atoms and volume at 0 K. Springs kept the hot anions from pairing. So fast a quench leaves more disorder than a real glass has, and the composition may really crystallise or unmix.", "caution": "Some of these results are doubtful; see the notes after them.", "cells": 6, "density": {"method": "The volume that VASP's r²SCAN+rVV10 gave after the learned potential's quench.", "known_error": "It was 4% from the measured density (root mean square) in 45 oxide glasses and dense films.", "g_per_cm3": 2.13}, "thermal_conductivity": {"method": "Calculated by the harmonic theory of Allen and Feldman, in r²SCAN+rVV10 without spin, by our plane-wave PAW DFT code. That relaxed each cell's atoms again at its volume, to 0.003 eV/Å, and found its force constants by perturbation theory, at 500 eV and Γ. They were interpolated to 4×4×4 wavevectors, with the long-ranged forces of the Born charges. A mode's diffusivity sums its couplings to the others by the heat flux, and we gave that sum's delta function a Gaussian's standard deviation of 1.6 to 1.7 meV, which is four spacings of the lower half of the modes. The modes have Bose–Einstein statistics, and the structure is frozen at every temperature. Anharmonicity, the long free paths of sound waves, any electrons' heat and a film's interfaces are left out.", "known_error": "It usually reads low, and it failed its check on films. For about 55 bulk oxide glasses at room temperature, it gave a median 0.8 of the measured value, and 0.65 to 1.1 for eight in ten. About a quarter of those were measured as diffusivities, which we multiplied by our own heat capacities. For 19 oxide and nitride films the median was 0.8 too, but that range was 0.5 to 1.6, and it predicted the changes between one laboratory's films no better than assuming none. In–Zn and In–Ga–Zn oxides read 0.45 to 0.75, and no oxide of Hf or Zr could be checked. Other temperatures are nearly unchecked, and the cold values can be much lower still, as Si₃N₄'s was at 100 K.", "numerical_tests": "In tests on three to fourteen oxide cells each, other k-points, a higher cutoff or HSE06 moved the value at 300 K by under 2%. Twice the atoms moved Al₂O₃'s by 2%, and SiO₂'s by −1 ± 8%. VASP's force constants, with our own sum, agreed within 3% in two cells.", "at_300_k_w_per_m_k": 0.788, "its_standard_error_over_the_cells": 0.03, "by_cell_at_300_k_w_per_m_k": {"1": 0.86, "2": 0.743, "3": 0.699, "4": 0.75, "5": 0.869, "6": 0.808}, "thermal_diffusivity_at_300_k_mm2_per_s": 0.48, "by_temperature_w_per_m_k": {"100 K": 0.391, "150 K": 0.54, "200 K": 0.647, "250 K": 0.727, "300 K": 0.788, "400 K": 0.875, "500 K": 0.932, "600 K": 0.971}}, "minimum_thermal_conductivity": {"method": "Cahill and Pohl's formula, for comparison, with the speeds of sound from Voigt's averages of VASP's r²SCAN+rVV10 elastic constants. For those a learned potential proposed how the ions follow a strain.", "known_error": "For about 75 oxides and nitrides, the value at 300 K was a median 1.0 times the measured one, and 0.7 to 1.6 for eight in ten. Such cells' Young's moduli average about a fifth under the measured ones, so the speeds are probably a tenth low.", "longitudinal_and_transverse_speeds_km_per_s": [5.22, 3.15], "at_300_k_w_per_m_k": 0.97, "at_high_temperature_w_per_m_k": 1.1}, "thermodynamics": {"method": "Our harmonic sums over the same r²SCAN+rVV10 modes of our DFT code, at constant volume.", "known_error": "They weren't checked against measurements. They leave out anharmonicity, expansion, the glass transition and the configurational entropy.", "heat_capacity_j_per_g_k": {"100 K": 0.283, "150 K": 0.433, "200 K": 0.563, "250 K": 0.675, "300 K": 0.771, "400 K": 0.923, "500 K": 1.03, "600 K": 1.11}, "vibrational_entropy_at_300_k_j_per_k_and_mole_of_atoms": 13.8, "zero_point_energy_mev_per_atom": 113.0}, "vibrations": {"method": "Our sums over the same harmonic r²SCAN+rVV10 modes and Allen–Feldman diffusivities of our DFT code, with the cells pooled. A participation ratio is 1 where all atoms share a mode's energy equally.", "known_error": "They weren't checked against measurements. In four cells of various glasses, VASP's wavenumbers agreed within about 5 cm⁻¹ (root mean square). So small a cell describes the lowest band poorly, and overstates a localised mode's participation ratio.", "columns": ["per cent of the modes", "their mean diffusivity in mm²/s", "per cent of the conductivity at 300 K", "their mean participation ratio at Γ", "per cent of the infrared intensity at Γ, by the Born charges of every cell"], "by_wavenumber_per_cm": {"0 to 100": [7.1, 0.777, 20.1, 0.44, 0.0], "100 to 200": [10.8, 0.662, 25.3, 0.46, 0.1], "200 to 300": [10.3, 0.552, 18.7, 0.44, 0.5], "300 to 400": [11.2, 0.467, 15.4, 0.46, 2.6], "400 to 500": [10.5, 0.316, 8.6, 0.41, 7.0], "500 to 600": [5.7, 0.254, 3.1, 0.36, 2.9], "600 to 700": [7.0, 0.29, 3.5, 0.26, 3.1], "700 to 800": [5.5, 0.311, 2.4, 0.31, 2.9], "800 to 900": [5.3, 0.155, 0.9, 0.21, 4.3], "900 to 1000": [5.1, 0.092, 0.4, 0.15, 7.8], "1000 to 1100": [6.1, 0.157, 0.6, 0.15, 25.8], "1100 to 1200": [6.2, 0.228, 0.7, 0.17, 14.6], "1200 to 1300": [2.3, 0.097, 0.1, 0.1, 3.8], "1300 to 1400": [3.6, 0.206, 0.2, 0.1, 14.5], "1400 to 1500": [2.8, 0.304, 0.2, 0.11, 8.9], "1500 to 1600": [0.2, 0.075, 0.0, 0.04, 0.5], "2000 to 2100": [0.2, 0.011, 0.0, 0.02, 0.6], "2100 to 2200": [0.1, 0.033, 0.0, 0.02, 0.3]}}, "dielectric_response": {"method": "Perturbation theory in r²SCAN+rVV10 by our DFT code, on a shifted 2×2×2 mesh, with the ions' part from the harmonic modes at Γ. One soft mode can dominate that part in a cell, so these are medians over every cell.", "known_error": "These weren't themselves checked against measurements. In 356 oxide cells both constants were a median 2% above those of a method in VASP, whose static constant erred by about 25% against measured oxides. That one was 1.6 to 1.8 times too high for five of nine films with much La or Zr, and only 0.4 to 0.6 of the four highest measured constants, those of Nb₂O₅, SrTa₂O₆, LaLuO₃ and a bismuth borate.", "electronic_dielectric_constant": 2.17, "static_dielectric_constant": 3.73, "mean_born_charges_e": {"B": 2.21, "O": -1.57, "Si": 3.25}}, "notes_on_the_results": {"caution": ["In these cells, as last relaxed in r²SCAN+rVV10 by our DFT code, boron has only two neighbours within 2 Å at 4 of 72 sites. The learned potential's fast quench often leaves such atoms, which a real glass needn't have. In r²SCAN+rVV10, cells with them typically have a harmonic mode at 1,800 to 2,100 cm⁻¹, which cells without them lack."]}, "run_times": ["r²SCAN+rVV10 relaxation, perturbation theory with a field and Allen–Feldman sums in our DFT code, 6 runs (102 atoms): 362 to 811 s each on 16 vCPUs (AMD EPYC)."]}